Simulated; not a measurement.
{"formula": "CrPd9Zn2", "space_group": "P4/mmm", "property": "magnetic ground state among collinear orders", "method": {"name": "r²SCAN", "program": "dft", "known_error": "On metals of V to Ni other than oxides and halides in our tests, it told rightly whether a magnet has a net moment or is an antiferromagnet in 82 of 96, made strong magnets' net moments 14% too large on average, and gave moments to 13 of 22 that have no magnetic order. Its competing phases and elements may have used any of our builds. Put on one zero, their energies agreed within 0.13 meV per atom in nine of ten, but about one magnetic run in fifty ended in another state."}, "notes": ["The moments are spins alone, and a site's is that within a sphere whose radius is about 0.4 of its atom's shortest bond.", "r²SCAN puts the magnetic metals Cr, Fe and Co too low in energy beside many of their compounds, so one that has been made can seem unstable, most of all where that element is among its competing phases.", "Plain r²SCAN's moments in the antiferromagnetic metals that we tested were about right where the measured ones are large, but 1 to 2 μB too high where those are about 2 μB or less. Plain r²SCAN also gives moments, small or large, to many metals that have no magnetic order."], "caution": "Some of these results are doubtful; see the notes after them.", "structure": {"cell": {"a": 3.874, "c": 11.666}, "sites": [["Cr", "1a", 0, 0, 0], ["Pd", "1c", 0.5, 0.5, 0], ["Pd", "2e", 0, 0.5, 0.5], ["Pd", "2h", 0.5, 0.5, 0.3328], ["Pd", "4i", 0, 0.5, 0.1674], ["Zn", "2g", 0, 0, 0.3361]], "relaxed_in": "r²SCAN", "starting_structure": "a calculated one from the Alexandria database"}, "values": {"magnetic_order": "antiferromagnetic", "kind_of_order_is_decided_in_this_method": true, "net_moment_μB_per_formula_unit": 0.0, "site_moments_μB": {"Cr": [3.35, -3.35]}, "list_of_orders": [{"order": "the ground state's order (spins opposed in all of the Cr–Cr pairs at 3.87 Å and all at 11.71 Å)", "energy_meV_per_magnetic_atom": -137}, {"order": "spins opposed in all of the Cr–Cr pairs at 3.87 Å and none at 11.71 Å", "energy_meV_per_magnetic_atom": -137}, {"order": "spins opposed in half of the Cr–Cr pairs at 3.87 Å and all at 11.71 Å", "energy_meV_per_magnetic_atom": -73}, {"order": "spins opposed in half of the Cr–Cr pairs at 3.87 Å and none at 11.71 Å", "energy_meV_per_magnetic_atom": -68}, {"order": "parallel spins", "energy_meV_per_magnetic_atom": 0}]}, "ground_state": {"method": "r²SCAN", "program": "dft", "energy_above_hull_meV_per_atom": 25}, "notes_on_the_results": {"notes": ["By their coarse meshes of k-points, the list's energies can be several meV off.", "Spins are opposed in all of the Cr–Cr pairs at 3.87 Å and in none at 5.48 Å. The spins form alternating (111) layers, 2.7 Å apart.", "This is the lowest state found from six collinear starts. The list's distances and energies, per Cr, are from rougher runs with fewer k-points, on the structure relaxed from parallel spins. With the two compared states relaxed and with the full k-points, this state lies 142 meV per Cr below parallel spins. The list leaves out further states, from −4.0 up."]}}